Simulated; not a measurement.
{"series": "Ions by the loss of F from TaH₄₋ₙFₙ, in the gas", "what_changes": "the number of H ligands that F replaces, n", "about": "These values are gathered from the members' own records, and the series may have further members that aren't given here. A pair of members is compared in the methods that have both. The methods disagree on it if two put it in opposite orders, each by more than any stated margin, and it's otherwise too close to tell if one is within that margin. Signs are counted likewise. A percentage is null where the mean size is within the margin. Agreement between methods doesn't show that they're right.", "quantities": [{"quantity": "the threshold at 0 K of dissociative attachment, with the electron on what is lost, in eV", "methods_and_checks": ["A threshold is the least energy that an electron has to bring for the parts at rest, with no barrier or resonance calculated, and a negative one means that the step gives out energy. Single points in PySCF, in a triple-zeta basis with diffuse functions (quadruple zeta for CCSD(T)), on ωB97X-D3(BJ) structures, with a shared spin–orbit shift and, unless the value is vertical, zero-point energy. A member may never have been made. Each ion has the lowest form that any start reached. Other isomers weren't searched for, and may lie lower. Thresholds of attachment aren't checked against measurements."], "members": [{"member": "e⁻ + TaH2F2 → TaH2F + F⁻", "ωB97M-V": 3.34, "PBE0-D3(BJ)": 3.3, "r²SCAN-D4": 3.42, "B2GP-PLYP-D3(BJ)": 3.33, "CCSD(T)": 3.33}, {"member": "e⁻ + TaHF3 → TaHF2 + F⁻", "note": "The singlet of TaHF2 lies too close to its triplet to be sure of its spin.", "ωB97M-V": 2.69, "PBE0-D3(BJ)": 2.66, "r²SCAN-D4": 2.82, "B2GP-PLYP-D3(BJ)": 2.67, "CCSD(T)": 2.64}], "agreement": {"margin": 0.05, "all methods": {"on_each_member's_sign": {"agree": 2, "disagree": 0}, "on_each_pair's_order": {"agree": 1, "disagree": 0}}, "PBE0-D3(BJ) against ωB97M-V": {"on_each_member's_sign": {"agree": 2, "disagree": 0}, "on_each_pair's_order": {"agree": 1, "disagree": 0}, "mean_difference": -0.035, "mean_absolute_difference_as_percent_of_the_mean_size": 1.2, "mean_absolute_difference_in_changes_between_members_as_percent_of_their_mean_size": 1.5}, "r²SCAN-D4 against ωB97M-V": {"on_each_member's_sign": {"agree": 2, "disagree": 0}, "on_each_pair's_order": {"agree": 1, "disagree": 0}, "mean_difference": 0.105, "mean_absolute_difference_as_percent_of_the_mean_size": 3.5, "mean_absolute_difference_in_changes_between_members_as_percent_of_their_mean_size": 7.7}, "B2GP-PLYP-D3(BJ) against ωB97M-V": {"on_each_member's_sign": {"agree": 2, "disagree": 0}, "on_each_pair's_order": {"agree": 1, "disagree": 0}, "mean_difference": -0.015, "mean_absolute_difference_as_percent_of_the_mean_size": 0.5, "mean_absolute_difference_in_changes_between_members_as_percent_of_their_mean_size": 1.5}, "CCSD(T) against ωB97M-V": {"on_each_member's_sign": {"agree": 2, "disagree": 0}, "on_each_pair's_order": {"agree": 1, "disagree": 0}, "mean_difference": -0.03, "mean_absolute_difference_as_percent_of_the_mean_size": 1.0, "mean_absolute_difference_in_changes_between_members_as_percent_of_their_mean_size": 6.2}}}, {"quantity": "the threshold at 0 K of dissociative ionisation, in eV", "methods_and_checks": ["A threshold is the least energy that an electron has to bring for the parts at rest, with no barrier or resonance calculated, and a negative one means that the step gives out energy. Single points in PySCF, in a triple-zeta basis with diffuse functions (quadruple zeta for CCSD(T)), on ωB97X-D3(BJ) structures, with a shared spin–orbit shift and, unless the value is vertical, zero-point energy. A member may never have been made. Each ion has the lowest form that any start reached. Other isomers weren't searched for, and may lie lower. The check that follows covers only the members that are marked as within it. On 16 measured thresholds of dissociative ionisation (of halomethanes, three hydrides and three carbonyls), ωB97M-V is off by a mean of 0.25 eV (2.1%), which passes the limit of 3% that was set beforehand, as do its trends."], "members": [{"member": "e⁻ + TaH2F2 → TaH2F⁺ + F + 2 e⁻", "ωB97M-V": 14.56, "PBE0-D3(BJ)": 14.45, "r²SCAN-D4": 14.6, "B2GP-PLYP-D3(BJ)": 14.55, "CCSD(T)": 14.59}, {"member": "e⁻ + TaHF3 → TaHF2⁺ + F + 2 e⁻", "ωB97M-V": 14.14, "PBE0-D3(BJ)": 14.05, "r²SCAN-D4": 14.21, "B2GP-PLYP-D3(BJ)": 14.12, "CCSD(T)": 14.14}], "agreement": {"margin": 0.05, "all methods": {"on_each_member's_sign": {"agree": 2, "disagree": 0}, "on_each_pair's_order": {"agree": 1, "disagree": 0}}, "PBE0-D3(BJ) against ωB97M-V": {"on_each_member's_sign": {"agree": 2, "disagree": 0}, "on_each_pair's_order": {"agree": 1, "disagree": 0}, "mean_difference": -0.1, "mean_absolute_difference_as_percent_of_the_mean_size": 0.7, "mean_absolute_difference_in_changes_between_members_as_percent_of_their_mean_size": 4.8}, "r²SCAN-D4 against ωB97M-V": {"on_each_member's_sign": {"agree": 2, "disagree": 0}, "on_each_pair's_order": {"agree": 1, "disagree": 0}, "mean_difference": 0.055, "mean_absolute_difference_as_percent_of_the_mean_size": 0.4, "mean_absolute_difference_in_changes_between_members_as_percent_of_their_mean_size": 7.1}, "B2GP-PLYP-D3(BJ) against ωB97M-V": {"on_each_member's_sign": {"agree": 2, "disagree": 0}, "on_each_pair's_order": {"agree": 1, "disagree": 0}, "mean_difference": -0.015, "mean_absolute_difference_as_percent_of_the_mean_size": 0.1, "mean_absolute_difference_in_changes_between_members_as_percent_of_their_mean_size": 2.4}, "CCSD(T) against ωB97M-V": {"on_each_member's_sign": {"agree": 2, "disagree": 0}, "on_each_pair's_order": {"agree": 1, "disagree": 0}, "mean_difference": 0.015, "mean_absolute_difference_as_percent_of_the_mean_size": 0.1, "mean_absolute_difference_in_changes_between_members_as_percent_of_their_mean_size": 7.1}}}, {"quantity": "the threshold at 0 K of dissociative attachment, with the electron on what remains, in eV", "methods_and_checks": ["A threshold is the least energy that an electron has to bring for the parts at rest, with no barrier or resonance calculated, and a negative one means that the step gives out energy. Single points in PySCF, in a triple-zeta basis with diffuse functions (quadruple zeta for CCSD(T)), on ωB97X-D3(BJ) structures, with a shared spin–orbit shift and, unless the value is vertical, zero-point energy. A member may never have been made. Each ion has the lowest form that any start reached. Other isomers weren't searched for, and may lie lower. Thresholds of attachment aren't checked against measurements."], "members": [{"member": "e⁻ + TaH2F2 → TaH2F⁻ + F", "note": "The doublet of TaH2F⁻ lies too close to its quartet to be sure of its spin.", "ωB97M-V": 6.03, "PBE0-D3(BJ)": 5.81, "r²SCAN-D4": 5.97, "B2GP-PLYP-D3(BJ)": 6.12, "CCSD(T)": 6.0}, {"member": "e⁻ + TaHF3 → TaHF2⁻ + F", "ωB97M-V": 5.18, "PBE0-D3(BJ)": 5.14, "r²SCAN-D4": 5.36, "B2GP-PLYP-D3(BJ)": 5.17, "CCSD(T)": 5.02}], "agreement": {"margin": 0.05, "all methods": {"on_each_member's_sign": {"agree": 2, "disagree": 0}, "on_each_pair's_order": {"agree": 1, "disagree": 0}}, "PBE0-D3(BJ) against ωB97M-V": {"on_each_member's_sign": {"agree": 2, "disagree": 0}, "on_each_pair's_order": {"agree": 1, "disagree": 0}, "mean_difference": -0.13, "mean_absolute_difference_as_percent_of_the_mean_size": 2.3, "mean_absolute_difference_in_changes_between_members_as_percent_of_their_mean_size": 21.2}, "r²SCAN-D4 against ωB97M-V": {"on_each_member's_sign": {"agree": 2, "disagree": 0}, "on_each_pair's_order": {"agree": 1, "disagree": 0}, "mean_difference": 0.06, "mean_absolute_difference_as_percent_of_the_mean_size": 2.1, "mean_absolute_difference_in_changes_between_members_as_percent_of_their_mean_size": 28.2}, "B2GP-PLYP-D3(BJ) against ωB97M-V": {"on_each_member's_sign": {"agree": 2, "disagree": 0}, "on_each_pair's_order": {"agree": 1, "disagree": 0}, "mean_difference": 0.04, "mean_absolute_difference_as_percent_of_the_mean_size": 0.9, "mean_absolute_difference_in_changes_between_members_as_percent_of_their_mean_size": 11.8}, "CCSD(T) against ωB97M-V": {"on_each_member's_sign": {"agree": 2, "disagree": 0}, "on_each_pair's_order": {"agree": 1, "disagree": 0}, "mean_difference": -0.095, "mean_absolute_difference_as_percent_of_the_mean_size": 1.7, "mean_absolute_difference_in_changes_between_members_as_percent_of_their_mean_size": 15.3}}}]}